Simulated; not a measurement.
{"property": "capture of carriers at a defect's level", "host": "4H-SiC", "formula": "SiC", "space_group": "P6_3mc", "defect": "As on a site of Si next to P on a site of Si", "symbol": "As_Si–P_Si", "level": "(+2/+1)", "method": "Every value is calculated by DFT, and not measured, in a plane-wave PAW program. The cell has 160 sites, on r²SCAN's lattice. Each charge's start came from a search of many sites, shapes and spins in r²SCAN and HSE06, on an earlier build. HSE06 relaxed those starts. To find two states that a downhill path joins, one charge's structure is then given the other charge and relaxed. There is no spin–orbit coupling, dispersion term, vibrational entropy or narrowing of the gap by vibrations.", "no_result_in_HSE06": "As_Si–P_Si(+1) has a carrier that is spread over the cell. When the lowest As_Si–P_Si(+2) was given an electron, a carrier stayed spread over the cell as it relaxed. No two localised states with their level in the gap were obtained. So it has no curves, which doesn't show that the real defect lacks this level.", "run_times": ["HSE06 relaxation and search for lower electronic states in the DFT code, 3 runs (160 atoms): 21 to 32 s each on one H100."]}